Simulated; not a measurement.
{"formula": "Rb4(O2)2Cl", "space_group": "P2/m", "property": "relaxed structure and formation energy", "method": {"name": "r²SCAN+rVV10", "program": "dft"}, "notes": ["A learned potential took the relaxation's first steps, and DFT finished it. No distortion of lower symmetry was looked for, except any that an order of spins or orbitals brings, so the crystal may be unstable against one.", "The hull is built from a list of measured and predicted phases of these elements, in the same method. Most of those were relaxed by a learned potential and then loosely by DFT, which in a few left the potential's cell as it was.", "A label such as Rb1 counts that element's sites, in the structure's order.", "The formation energy is relative to bcc Rb, Cl₂ molecules and O₂ molecules.", "Its gap is called direct or indirect in the zone of the magnetic cell, which is twice as large as the crystal's primitive cell and folds its bands.", "Where the moments lie on non-metals, the gap in r²SCAN+rVV10 can be far narrower than a hybrid functional's.", "r²SCAN+rVV10 can choose the wrong magnetic order, or give one to a crystal that really has none."], "caution": "Some of these results are doubtful; see the notes after them.", "values": {"formation_energy_eV_per_atom": -1.276, "energy_above_hull_meV_per_atom": 92, "cohesive_energy_eV_per_atom": 3.06, "band_gap_eV": 0.27, "gap_is_direct": true, "least_direct_gap_eV": 0.27, "density_g_per_cm3": 3.08, "volume_Å3_per_atom": 26.43, "magnetic_order": "antiferromagnetic", "kind_of_order_is_decided_in_this_method": false, "net_moment_μB_per_formula_unit": 0.0, "dimensions_of_bonding": 3, "is_polar": false, "nearest_neighbours_Å": {"O–O": 1.33, "Rb–O": 2.61, "Rb–Cl": 3.09}, "neighbours": {"Rb1": "6 O (2 at 2.83, 2 at 2.84 and 2 at 3.07 Å) and 1 Cl at 3.13 Å", "Rb2": "3 O (1 at 2.61, 1 at 2.85 and 1 at 2.87 Å) and 2 Cl at 3.09 Å", "Cl": "6 Rb (4 at 3.09 and 2 at 3.13 Å)", "O1": "1 O at 1.49 Å and 5 Rb (1 at 2.61, 2 at 2.83 and 2 at 2.84 Å)", "O2": "1 O at 1.33 Å and 4 Rb (1 at 2.85, 1 at 2.87 and 2 at 3.07 Å)"}, "shortest_distances_of_other_pairs_Å": {"Rb–Rb": 3.51}, "lowest_mixture_of_other_formulas": [{"formula": "Rb4(O2)3", "space_group": "R3c", "share_of_atoms": 0.556, "formation_energy_eV_per_atom": -1.078, "structure_is_from": "our own calculations"}, {"formula": "RbCl", "space_group": "Pm-3m", "share_of_atoms": 0.222, "formation_energy_eV_per_atom": -2.282, "structure_is_from": "the Materials Project"}, {"formula": "Rb2O2", "space_group": "Immm", "share_of_atoms": 0.222, "formation_energy_eV_per_atom": -1.185, "structure_is_from": "the Materials Project"}], "energy_above_that_mixture_meV_per_atom": 92}, "structure": {"cell": {"a": 7.34, "b": 4.188, "c": 8.034, "beta": 105.58}, "sites": [["Rb", "2m", 0.1845, 0, 0.6909], ["Rb", "2n", 0.2668, 0.5, 0.222], ["Cl", "1a", 0, 0, 0], ["O", "2n", 0.0693, 0.5, 0.4475], ["O", "2n", 0.425, 0.5, 0.9311]], "relaxed_in": "r²SCAN+rVV10", "before_relaxation": {"source": "a calculated one from the Alexandria database", "space_group": "P2/m", "cell": {"a": 7.708, "b": 4.381, "c": 7.968, "beta": 104.9}, "sites": [["Rb", "2m", 0.1908, 0, 0.6961], ["Rb", "2n", 0.2612, 0.5, 0.203], ["Cl", "1a", 0, 0, 0], ["O", "2n", 0.0651, 0.5, 0.4476], ["O", "2n", 0.4301, 0.5, 0.9237]]}}, "notes_on_the_results": {"notes": ["The lowest orders that were compared lie within 1 meV per magnetic atom of each other, so in this method the crystal would order only below about 10 K, if at all, unless other pairs of spins couple more strongly.", "The RbCl in the mixture lies 5 meV per atom below its usual form, which is in space group Fm-3m (COD 9009736).", "Another structure of this formula, one from Alexandria in space group P-1, lies 5 meV per atom below the crystal, which counts as a tie, and its volume is about 8% smaller.", "The magnetic order is undecided, since the lowest states are too close to rank with confidence.", "The gap depends on the order: in r²SCAN+rVV10 and on the same k-points, another state, with a net moment of 1.0 μB per formula unit, has a gap that is 0.09 eV narrower."], "on_the_method": {"known_error": "On compounds with a large volume per atom in our tests, it missed measured formation enthalpies by 0.06 eV per atom and volumes by 1.7% on average. Its competing phases and elements may have used any of our builds. Put on one zero, their energies agreed within 0.13 meV per atom in nine of ten, but about one magnetic run in fifty ended in another state."}}, "run_times": {"relaxation_and_ground_state": ["The learned potential PET-MAD, first guess at the structure, which DFT may not use (9 atoms): 14 s on 4 vCPUs (AMD EPYC).", "r²SCAN+rVV10 single point, 7 runs (9 atoms): from 15 s (50 k-points, light settings) to 24 s (54 k-points, spin-polarised, light settings) on 4 vCPUs (Intel Xeon), summing to 2.4 min.", "r²SCAN+rVV10 single point, 11 runs: from 6 s (18 atoms, 24 k-points, spin-polarised, light settings) to 18 s (18 atoms, 84 k-points, spin-polarised) on 16 vCPUs (Intel Xeon), summing to 2.0 min.", "r²SCAN+rVV10 relaxation, 3 runs (9 atoms): from 13 s (168 k-points, 2 steps) to 56 s (150 k-points, spin-polarised, 10 steps) on 16 vCPUs (Intel Xeon), summing to 83 s.", "r²SCAN+rVV10 single point with band energies, 2 runs (18 atoms, 84 k-points, spin-polarised): 31 s (bands at 58 k-points) and 45 s (bands at 112 k-points) on 16 vCPUs (Intel Xeon).", "Together these used 85 vCPU-minutes."]}}